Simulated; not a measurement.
{"material": "amorphous SiO₂/largely crystalline HfO₂ with an oxide layer of 50% Ga and 50% Nb", "family": "dipole layers between amorphous silica and largely crystalline hafnia", "design": {"dopant": "Ga", "codopant": "Nb", "share": 50}, "added_cations_1e14_per_cm2": {"Ga": 3.63, "Nb": 3.63}, "method": "Learned potentials made this structure. NEP89 quenched the two films, and PET-MAD relaxed them, and then, with every mass set to 25 u, melted the middle of the stack at 5000 K, held it at 3200 K for 4.5 ps, cooled it to 1400 K in 9 ps and then to 100 K, and relaxed it. r²SCAN at 500 eV (PAW, Γ point, dipole correction) then relaxed it for up to 12 steps, towards 0.12 eV/Å. Atoms tagged 0 stayed where the potentials put them, and those tagged 2 moved as one body. The undoped stacks' and crystalline oxides' values were calculated beforehand in the DFT code, with the same PAW files. A threshold shift is the vacuum step of a blank, which is the same stack with a layer of HfO₂, less this stack's.", "check_against_measurements": "This method missed its check: for six elements, differences between mean shifts were 0.32 V off, where 0.25 was allowed and predicting no change gives 0.44. That supports a large change's direction, and not its size. The other quantities are unchecked. No measured shift was compared for Ga. No measured shift was compared for Nb.", "limits": "There is no silicon channel, gate metal or fixed charge, and the layer was put at the interface by hand. The potentials have no explicit long-range electrostatics. PET-MAD's energies favour large dipoles more than r²SCAN's do, so it probably exaggerates differences between layers. The slab's free faces can set its gap. The melt's height is fixed by an assumed volume for each oxide, which the added thickness mostly repeats.", "note": "This is one small glass. Its step scatters from glass to glass by 0.6 to 1.2 V, depending on the layer, so only the mean of many is a prediction. A state's shares are as the DFT code divides it among the atoms, and another division would give other shares.", "zero_of_the_shifts": "The blank only adds HfO₂ to HfO₂, which should shift nothing, yet its vacuum step lies 0.26 ± 0.05 V from that of the stack with no layer, for an unknown cause. So the zero of these shifts is unsure by about that much, and those from the blank were mostly more negative than the measured ones. This layer's mean shift is negative from the blank and positive from the stack with no layer, so the calculation doesn't show which way it moves a threshold.", "threshold_shift_of_all_cells_V": {"mean": -0.053, "standard_error": 0.07, "cells": 127, "mean_from_the_stack_with_no_layer": 0.209}, "r2SCAN": {"vacuum_step_hafnia_less_silica_eV": -1.424, "slab_gap_eV": 3.605, "highest_filled_state_shares": {"O": 0.95, "Si": 0.0, "Hf": 0.05, "Nb": 0.0, "Ga": 0.0}, "lowest_empty_state_shares": {"O": 0.33, "Si": 0.0, "Hf": 0.07, "Nb": 0.59, "Ga": 0.0}, "threshold_shift_V": -0.069, "largest_force_left_eV_per_angstrom": 0.048, "dopants": {"Ga": {"effective_coordination_number": 4.23, "oxygen_bond_angstrom": 1.873, "share_of_its_oxygens_on_Si": 0.38, "share_of_its_oxygens_on_Hf": 0.62}, "Nb": {"effective_coordination_number": 4.61, "oxygen_bond_angstrom": 1.914, "share_of_its_oxygens_on_Si": 0.17, "share_of_its_oxygens_on_Hf": 0.72}}, "Si_O_Si_bridges": 42, "oxygens_on_one_Si": 12, "O_O_bonds": 0}, "HSE06_on_that_structure": {"vacuum_step_hafnia_less_silica_eV": -1.554, "slab_gap_eV": 4.722}, "structure_from_the_learned_potentials": {"cell_angstrom": [10.5, 10.5, 29.0], "elements": "O Si Si O O Si Si O O Si O O Si O O O O O Si O O O O O O O O O Si O O Si O O O Si Si O O O Si O O O Si O O Si O O Si Si Si O Si O O O O Si O O Si Si Si O Si Si O O O O Hf Hf O Hf Hf O O O Hf Hf O O O O O O O O O O Hf O O O Hf Hf Hf O O O O O O Hf O Hf O O O O O O O O O Hf Hf Hf O O O Hf O O O Hf O O Hf Hf Hf O O Hf O O Hf O O Hf O Hf O Nb O Ga O O Ga O O O O Nb O O O Nb O Ga Nb Ga O O O O", "tags": "100010111110100100110000101010101110111100001000010111000110101000100110121112112212122212122221121221112221121211222221211111121211212222111122111111111111111111111111", "positions_angstrom": [[10.279, 10.497, 9.967], [2.773, 7.508, 6.011], [5.548, 6.995, 6.815], [3.584, 1.217, 7.756], [2.44, 1.705, 10.219], [3.217, 6.475, 8.521], [10.448, 4.841, 10.477], [2.334, 2.714, 12.845], [4.221, 10.353, 9.892], [0.785, 4.831, 16.49], [8.406, 2.455, 9.161], [2.497, 7.604, 7.61], [9.414, 9.343, 14.064], [8.548, 8.969, 5.853], [0.393, 4.509, 6.59], [7.564, 6.85, 16.403], [6.854, 7.806, 7.327], [10.115, 5.268, 8.952], [3.776, 1.312, 9.373], [4.724, 8.222, 11.319], [9.142, 8.653, 8.423], [6.147, 5.694, 6.053], [2.276, 0.732, 5.624], [8.913, 0.657, 7.39], [1.191, 3.848, 10.688], [10.33, 0.14, 5.246], [0.075, 9.609, 12.76], [8.212, 4.478, 7.297], [10.084, 0.192, 11.562], [4.796, 1.503, 5.474], [9.167, 4.123, 11.139], [2.027, 4.667, 6.543], [2.779, 6.71, 10.081], [8.528, 0.04, 11.89], [4.915, 2.395, 9.783], [0.05, 9.358, 8.844], [5.374, 3.932, 9.521], [8.344, 8.293, 13.513], [5.889, 10.499, 11.941], [3.349, 10.269, 12.412], [6.69, 4.342, 6.754], [7.545, 0.778, 5.13], [4.416, 7.71, 5.859], [2.776, 3.269, 6.134], [7.173, 0.623, 11.254], [5.593, 3.934, 7.896], [2.401, 5.958, 5.575], [9.656, 5.201, 7.405], [9.346, 6.672, 6.794], [7.301, 2.219, 11.516], [8.824, 0.057, 5.858], [1.635, 2.462, 11.402], [1.446, 7.327, 10.852], [0.883, 8.329, 9.754], [1.202, 10.078, 5.951], [2.55, 5.073, 8.031], [4.798, 6.534, 8.175], [0.311, 6.23, 11.214], [4.415, 4.912, 10.345], [6.364, 1.635, 5.887], [6.838, 4.333, 10.08], [6.475, 1.238, 7.469], [7.958, 3.285, 10.502], [3.366, 1.736, 6.24], [7.773, 1.135, 8.452], [0.888, 9.844, 7.541], [4.51, 9.802, 11.406], [8.456, 7.984, 7.119], [6.737, 3.186, 5.642], [2.086, 7.802, 12.226], [7.255, 0.218, 9.673], [1.851, 8.677, 5.358], [5.041, 2.831, 19.883], [4.637, 2.184, 23.444], [3.635, 2.444, 15.781], [8.11, 3.765, 19.815], [1.271, 8.385, 19.704], [2.886, 1.036, 23.869], [10.47, 7.13, 18.895], [0.716, 3.477, 15.529], [2.884, 10.102, 22.341], [6.389, 10.1, 22.34], [1.232, 2.005, 19.24], [4.637, 3.437, 21.863], [6.16, 4.661, 20.216], [6.389, 8.728, 23.81], [9.887, 8.726, 23.821], [8.148, 8.689, 21.858], [6.726, 9.727, 16.083], [2.885, 6.288, 23.87], [5.085, 7.734, 15.111], [4.637, 0.713, 22.054], [9.884, 4.847, 22.346], [8.136, 5.965, 22.05], [6.388, 1.035, 23.868], [6.82, 2.097, 19.978], [4.317, 5.802, 18.975], [4.636, 7.435, 23.441], [2.029, 2.152, 14.72], [1.129, 8.689, 21.858], [8.139, 3.439, 21.861], [8.117, 5.351, 18.478], [6.396, 9.97, 20.17], [4.774, 3.911, 18.143], [1.136, 0.716, 22.052], [2.883, 4.848, 22.348], [4.635, 5.962, 22.055], [10.198, 2.199, 17.462], [4.097, 1.411, 18.937], [6.388, 3.477, 23.816], [9.928, 5.754, 16.451], [8.139, 0.716, 22.049], [6.119, 4.468, 15.872], [9.911, 9.945, 20.139], [1.136, 3.438, 21.865], [2.882, 8.728, 23.809], [6.386, 6.287, 23.868], [8.139, 2.183, 23.443], [6.386, 4.849, 22.345], [2.398, 0.659, 18.517], [4.638, 8.687, 21.858], [8.03, 8.567, 18.414], [6.319, 1.928, 14.955], [8.237, 0.158, 19.345], [1.52, 9.3, 17.891], [9.133, 2.163, 19.177], [5.671, 7.288, 19.073], [8.138, 7.435, 23.441], [2.913, 4.547, 20.118], [9.882, 3.475, 23.819], [4.43, 6.353, 11.78], [5.868, 8.041, 16.924], [1.133, 7.436, 23.442], [2.774, 9.912, 20.16], [9.883, 6.283, 23.87], [9.887, 10.097, 22.343], [9.886, 1.032, 23.87], [1.134, 5.964, 22.054], [4.712, 8.951, 19.685], [6.428, 1.71, 17.424], [0.725, 4.074, 17.94], [8.092, 4.864, 15.811], [2.886, 3.478, 23.82], [1.136, 2.182, 23.447], [8.907, 0.49, 17.39], [5.373, 2.868, 16.42], [9.972, 4.512, 20.295], [2.09, 9.319, 13.284], [1.694, 0.201, 14.515], [1.264, 1.062, 16.749], [1.17, 3.784, 19.859], [2.366, 8.342, 15.0], [6.249, 6.217, 12.345], [10.213, 8.807, 15.364], [4.303, 6.488, 17.087], [7.536, 0.814, 15.889], [4.549, 9.352, 17.785], [3.627, 5.922, 13.627], [2.077, 5.67, 16.107], [3.454, 6.804, 15.239], [0.304, 1.596, 11.848], [1.189, 9.625, 16.05], [8.848, 6.976, 17.951], [7.657, 6.692, 13.26], [8.406, 5.254, 13.986], [8.798, 0.295, 14.514], [8.705, 2.987, 16.351], [3.016, 7.342, 19.614]]}, "structure_after_r2SCAN": {"cell_angstrom": [10.5, 10.5, 29.0], "elements": "O Si Si O O Si Si O O Si O O Si O O O O O Si O O O O O O O O O Si O O Si O O O Si Si O O O Si O O O Si O O Si O O Si Si Si O Si O O O O Si O O Si Si Si O Si Si O O O O Hf Hf O Hf Hf O O O Hf Hf O O O O O O O O O O Hf O O O Hf Hf Hf O O O O O O Hf O Hf O O O O O O O O O Hf Hf Hf O O O Hf O O O Hf O O Hf Hf Hf O O Hf O O Hf O O Hf O Hf O Nb O Ga O O Ga O O O O Nb O O O Nb O Ga Nb Ga O O O O", "tags": "100010111110100100110000101010101110111100001000010111000110101000100110121112112212122212122221121221112221121211222221211111121211212222111122111111111111111111111111", "positions_angstrom": [[10.334, 10.545, 9.919], [2.773, 7.508, 6.011], [5.548, 6.995, 6.815], [3.584, 1.217, 7.756], [2.485, 1.64, 10.155], [3.217, 6.475, 8.521], [10.484, 4.812, 10.458], [2.55, 2.715, 12.694], [4.362, 10.336, 9.811], [1.144, 4.799, 16.338], [8.407, 2.456, 9.146], [2.497, 7.604, 7.61], [9.659, 9.26, 13.967], [8.548, 8.969, 5.853], [0.393, 4.509, 6.59], [7.92, 6.777, 16.174], [6.854, 7.806, 7.327], [10.115, 5.268, 8.952], [3.844, 1.285, 9.347], [4.805, 8.181, 11.19], [9.142, 8.653, 8.423], [6.147, 5.694, 6.053], [2.276, 0.732, 5.624], [8.913, 0.657, 7.39], [1.231, 3.811, 10.613], [10.33, 0.14, 5.246], [0.229, 9.534, 12.62], [8.212, 4.478, 7.297], [10.196, 0.192, 11.525], [4.796, 1.503, 5.474], [9.214, 4.082, 11.123], [2.027, 4.667, 6.543], [2.791, 6.691, 10.068], [8.646, 0.056, 11.872], [4.963, 2.375, 9.786], [0.05, 9.358, 8.844], [5.404, 3.911, 9.517], [8.534, 8.259, 13.443], [6.01, 10.41, 11.921], [3.468, 10.236, 12.289], [6.69, 4.342, 6.754], [7.545, 0.778, 5.13], [4.416, 7.71, 5.859], [2.776, 3.269, 6.134], [7.271, 0.594, 11.251], [5.593, 3.934, 7.896], [2.401, 5.958, 5.575], [9.656, 5.201, 7.405], [9.346, 6.672, 6.794], [7.341, 2.193, 11.512], [8.824, 0.057, 5.858], [1.729, 2.446, 11.326], [1.472, 7.298, 10.849], [0.869, 8.324, 9.785], [1.202, 10.078, 5.951], [2.55, 5.073, 8.031], [4.798, 6.534, 8.175], [0.356, 6.187, 11.218], [4.437, 4.89, 10.326], [6.364, 1.635, 5.887], [6.862, 4.318, 10.085], [6.475, 1.238, 7.469], [7.984, 3.27, 10.5], [3.366, 1.736, 6.24], [7.773, 1.135, 8.452], [0.888, 9.844, 7.541], [4.642, 9.762, 11.311], [8.456, 7.984, 7.119], [6.737, 3.186, 5.642], [2.18, 7.716, 12.215], [7.317, 0.195, 9.669], [1.851, 8.677, 5.358], [5.398, 2.768, 19.67], [5.004, 2.116, 23.232], [3.968, 2.362, 15.553], [8.468, 3.714, 19.602], [1.636, 8.302, 19.503], [3.252, 0.968, 23.656], [10.833, 7.078, 18.65], [1.112, 3.474, 15.351], [3.25, 10.034, 22.129], [6.756, 10.032, 22.127], [1.602, 1.947, 19.069], [5.003, 3.369, 21.65], [6.512, 4.609, 19.99], [6.755, 8.659, 23.597], [10.253, 8.658, 23.608], [8.514, 8.621, 21.646], [7.078, 9.711, 15.924], [3.251, 6.22, 23.658], [5.423, 7.711, 14.933], [5.003, 0.645, 21.842], [10.251, 4.778, 22.133], [8.503, 5.897, 21.838], [6.754, 0.967, 23.655], [7.173, 2.04, 19.79], [4.704, 5.745, 18.795], [5.003, 7.367, 23.229], [2.326, 2.088, 14.55], [1.495, 8.621, 21.646], [8.505, 3.371, 21.649], [8.488, 5.241, 18.199], [6.76, 9.91, 19.961], [5.111, 3.856, 17.932], [1.502, 0.648, 21.84], [3.25, 4.78, 22.136], [5.002, 5.894, 21.843], [10.534, 2.137, 17.275], [4.466, 1.357, 18.699], [6.754, 3.409, 23.604], [10.277, 5.693, 16.213], [8.505, 0.648, 21.837], [6.466, 4.415, 15.658], [10.267, 9.884, 19.932], [1.502, 3.37, 21.653], [3.249, 8.66, 23.597], [6.753, 6.219, 23.656], [8.505, 2.115, 23.231], [6.753, 4.781, 22.132], [2.756, 0.61, 18.329], [5.004, 8.619, 21.646], [8.371, 8.483, 18.173], [6.633, 1.864, 14.762], [8.595, 0.108, 19.163], [1.859, 9.256, 17.719], [9.492, 2.112, 18.997], [6.05, 7.238, 18.908], [8.504, 7.367, 23.228], [3.277, 4.48, 19.916], [10.249, 3.407, 23.607], [4.541, 6.335, 11.724], [6.261, 8.006, 16.735], [1.5, 7.368, 23.23], [3.133, 9.854, 19.952], [10.25, 6.215, 23.658], [10.253, 10.029, 22.131], [10.253, 0.964, 23.658], [1.5, 5.895, 21.842], [5.072, 8.885, 19.486], [6.8, 1.741, 17.235], [1.025, 4.016, 17.769], [8.447, 4.786, 15.594], [3.253, 3.41, 23.608], [1.502, 2.114, 23.235], [9.261, 0.434, 17.224], [5.692, 2.84, 16.211], [10.325, 4.468, 20.089], [2.261, 9.264, 13.184], [1.842, 0.163, 14.354], [1.61, 1.028, 16.583], [1.522, 3.729, 19.657], [2.686, 8.356, 14.92], [6.373, 6.232, 12.256], [10.489, 8.696, 15.24], [4.728, 6.435, 16.913], [7.872, 0.811, 15.721], [4.918, 9.284, 17.588], [3.843, 5.877, 13.587], [2.435, 5.692, 16.112], [3.776, 6.814, 15.165], [0.432, 1.579, 11.854], [1.454, 9.575, 15.908], [9.212, 6.906, 17.705], [7.79, 6.683, 13.173], [8.643, 5.235, 13.77], [9.164, 0.257, 14.407], [9.078, 2.893, 16.099], [3.385, 7.279, 19.409]]}, "run_times": ["melt and quench of 2 cells with the learned potential PET-MAD, 64 runs (168 atoms): 3,096 to 5,842 s each on 4 vCPUs (AMD EPYC, Intel Xeon).", "r²SCAN relaxation, 127 runs (168 atoms): 116 to 860 s each on 16 vCPUs (AMD EPYC, Intel Xeon).", "HSE06 single point, 4 runs (168 atoms): 423 to 811 s each on 16 vCPUs (AMD EPYC, Intel Xeon)."]}